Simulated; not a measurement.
{"formula": "Co2ZnSn", "space_group": "Fm-3m", "property": "relaxed structure and formation energy", "method": {"name": "r²SCAN", "program": "dft", "known_error": "On magnetic metals in our tests, it missed measured formation enthalpies by 0.08 eV per atom and volumes by 2% on average. Its competing phases and elements may have used any of our builds. Put on one zero, their energies agreed within 0.13 meV per atom in nine of ten, but about one magnetic run in fifty ended in another state."}, "notes": ["A learned potential took the relaxation's first steps, and DFT finished it. No distortion of lower symmetry was looked for, except any that an order of spins or orbitals brings, so the crystal may be unstable against one.", "The values with spin–orbit coupling rest on a further run, with no atom moved and the spins started along c. All the others leave it out.", "The hull is built from a list of measured and predicted phases of these elements, in the same method. Most of those were relaxed by a learned potential and then loosely by DFT, which in a few left the potential's cell as it was.", "In our tests the cohesive energies of 22 transition metals missed by 0.4 eV per atom on average, and a compound carries its elements' errors in proportion.", "The states at the Fermi level are averaged over about 0.1 eV.", "Our list of phases has no other structure of this formula, so none was compared.", "r²SCAN puts the magnetic metals Cr, Fe and Co too low in energy beside many of their compounds, so one that has been made can seem unstable, most of all where that element is among its competing phases. In our tests, the formation energies of CoSb, Co₂P, Zr₂Co, HfCo₂, FeGe, FeSi and Cr₃Si lay about 0.1 to 0.2 eV per atom above measured ones, but those of Pt's alloys with Cr or Fe (CrPt₃, FePt, FePt₃ and Fe₃Pt) lay about as far below. r²SCAN puts grey tin, the reference for Sn, about 0.1 eV per atom too far below white tin, the metal (against the real difference in Mehl et al., arXiv:2010.07168). So a metal's formation energy can be about 0.1 eV too high for each Sn atom, as our fit to measured intermetallics also finds, with a wide scatter. That changes its energy above the hull only where elemental Sn is a competing phase.", "r²SCAN can give a metal moments that are too large, or that the real one lacks, and can choose the wrong order."], "caution": "Some of these results are doubtful; see the notes after them.", "structure": {"cell": {"a": 5.963}, "sites": [["Co", "8c", 0.25, 0.25, 0.25], ["Zn", "4a", 0, 0, 0], ["Sn", "4b", 0.5, 0.5, 0.5]], "relaxed_in": "r²SCAN", "before_relaxation": {"source": "a calculated one from the Alexandria database", "space_group": "Fm-3m", "cell": {"a": 6.002}, "sites": [["Co", "8c", 0.25, 0.25, 0.25], ["Zn", "4a", 0, 0, 0], ["Sn", "4b", 0.5, 0.5, 0.5]]}}, "values": {"formation_energy_eV_per_atom": 0.089, "energy_above_hull_meV_per_atom": 117, "cohesive_energy_eV_per_atom": 3.46, "band_gap_eV": 0.0, "states_at_fermi_level_per_eV_per_atom": 0.4, "unenhanced_sommerfeld_coefficient_mJ_per_K2_per_mol_of_atoms": 0.94, "density_g_per_cm3": 9.46, "volume_Å3_per_atom": 13.25, "magnetic_order": "antiferromagnetic", "kind_of_order_is_decided_in_this_method": true, "net_moment_μB_per_formula_unit": 0.0, "formation_energy_with_spin_orbit_eV_per_atom": 0.089, "band_gap_with_spin_orbit_eV": 0.0, "states_at_fermi_level_with_spin_orbit_per_eV_per_atom": 0.4, "dimensions_of_bonding": 3, "is_polar": false, "nearest_neighbours_Å": {"Co–Sn": 2.58, "Co–Zn": 2.58}, "neighbours": {"Co": "4 Zn at 2.58 Å, 4 Sn at 2.58 Å and 6 Co at 2.98 Å", "Zn": "8 Co at 2.58 Å and 6 Sn at 2.98 Å", "Sn": "8 Co at 2.58 Å and 6 Zn at 2.98 Å"}, "lowest_mixture_of_other_formulas": [{"formula": "Co2Zn3", "space_group": "P4_132", "share_of_atoms": 0.417, "formation_energy_eV_per_atom": -0.069, "structure_is_from": "our own calculations"}, {"formula": "Co", "share_of_atoms": 0.333}, {"formula": "Sn", "share_of_atoms": 0.25}], "energy_above_that_mixture_meV_per_atom": 117}, "notes_on_the_results": {"notes": ["The formation energy is relative to ferromagnetic fcc Co (lower in r²SCAN than its usual form), hcp Zn and grey Sn.", "The relaxed crystal is itself among the listed phases, one built by analogy with a form of Rh₂ZnSn.", "In its magnetic order, a distortion strains the crystal by up to 2.4%, which is averaged out in the structure that is given."]}, "run_times": {"relaxation_and_ground_state": ["r²SCAN single point, 10 runs: from 3 s (4 atoms, 9×9×9 k-mesh, light settings) to 23 s (8 atoms, 768 k-points, spin-polarised) on 4 vCPUs (AMD EPYC), summing to 97 s.", "r²SCAN relaxation (4 atoms, 9×9×9 k-mesh, spin-polarised, 4 steps): 10 s on 4 vCPUs (AMD EPYC).", "r²SCAN relaxation, 2 runs (spin-polarised): 10 s (4 atoms, 16×16×16 k-mesh, 4 steps) and 11 s (8 atoms, 392 k-points, 5 steps) on 16 vCPUs (AMD EPYC).", "r²SCAN single point (4 atoms, 9×9×9 k-mesh, spin-polarised, light settings): 15 s on 4 vCPUs (AMD EPYC).", "r²SCAN single point with band energies (8 atoms, 768 k-points, bands at 207 k-points, spin-polarised): 13 s on 16 vCPUs (AMD EPYC).", "r²SCAN single point with density of states (8 atoms, 245 k-points, 1,960-point k-mesh for the density of states, spin-polarised): 12 s on 16 vCPUs (AMD EPYC).", "r²SCAN+SOC single point with density of states (8 atoms, 245 k-points, 1,960-point k-mesh for the density of states): 30 s on 16 vCPUs (AMD EPYC).", "Together these used 28 vCPU-minutes."]}}